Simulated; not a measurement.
{"formula": "AgMgGaF6", "space_group": "P-31c", "property": "point defect", "of": {"defect": "Mg on Ag's site"}, "method": {"name": "r²SCAN supercell at one k-point, searched from several starting structures in PBEsol, corrected for its size, and set against HSE06's band edges", "program": "VASP 6.6.1, with our DFT code for the band edges and the permittivity, and pydefect 0.10.1 for the correction"}, "notes": ["Charges from +1 to −1 were calculated, in a supercell of 72 atoms whose images lie 10.3 Å apart. There, at one mean-value k-point, away from Γ, VASP relaxed ten defect structures with PBEsol, and then, with r²SCAN, the best at each charge that the defect held. A relaxation stops, often at its first step in the second functional, once it is predicted to gain under 4 meV more in the first or 8 meV in the second, and that gain is counted. One that runs out of steps may have up to 50 meV left. The size correction (after Kumagai and Oba) uses a static permittivity of 5.6.", "Only the nearest neighbours are listed, so longer bonds may be left out.", "The remaining notes are on the crystal's structure and ground state.", "r²SCAN puts Cu's and Ag's filled d levels too high, so such a compound's gap is typically 1 to 2 eV too narrow, and can close."], "caution": "Some of these results are doubtful; see the notes after them.", "values": {"stable_charges": null, "transition_levels": null, "formation_energy_with_fermi_level_at_valence_band_top_eV": null, "formation_energy_with_fermi_level_in_mid_gap_eV": null}, "structure": {"cell": {"a": 5.202, "c": 10.284}, "sites": [["Ag", "2b", 0, 0, 0], ["Mg", "2c", "1/3", "2/3", 0.25], ["Ga", "2d", "2/3", "1/3", 0.25], ["F", "12i", 0.0132, 0.3806, 0.6482]], "relaxed_in": "r²SCAN", "starting_structure": "a calculated one from the Alexandria database"}, "ground_state": {"method": "r²SCAN", "program": "our DFT code", "energy_above_hull_meV_per_atom": 28, "magnetic_order": "none"}, "notes_on_the_results": {"notes": ["The band edges are HSE06's, by our DFT code, 4.6 eV apart. Aligned by the mean electrostatic potential, HSE06's valence-band top lies 1.13 eV below r²SCAN's, and its conduction-band bottom 0.55 eV above r²SCAN's, whose gap is 2.88 eV with the supercell's settings. Unless it is said below, a deep level stays put while those edges move, so its depth changes by that edge's shift.", "The defect's levels aren't settled, since at a charge of −1 the whole cell rearranged. Started from the same rearrangement, the perfect supercell gains nothing that matters in PBEsol, so the rearrangement is the defect's own, and reaches too far for this cell.", "The study goes on without counting those runs of the defect, so none of the numbers below is settled. That leaves no calculated state at a charge of −1, though one there may be stable. It may lie far lower, so any formation energy below may be far too high, and any charge beyond those that were calculated is a guess. As the Fermi level rises through the gap, the defect's charge goes from +1 to 0. (+1/0) lies 3.81 eV above the valence-band top and 0.75 eV below the conduction-band bottom: its electron traps itself on a single Ga (one with 6 F neighbours). That comes from the closed shell's own orbital, counted from the band edge, which avoids the self-interaction that spreads such a carrier. This level moves with that edge, so HSE06's shift is no part of its depth. In our tests an electron that spreads this far over its neighbours came out up to 1 eV deeper than in HSE06, where that charge often wasn't stable.", "At a charge of +1, it has 6 F at 2.17 Å, where Ag had 6 F at 2.47 Å. At a charge of 0 the defect has the trapped electron. 50% of its orbital is on one Ga, with 30% in all on four F nearby. The Ga's 6 bonds to F, of 1.88 to 2.01 Å, lengthen by between 0.07 and 0.48 Å.", "Formation energy, not settled: 2.04 eV with the Fermi level in mid-gap (−0.24 eV at the valence-band top and 3.57 eV at the conduction-band bottom), under the conditions of growth that favour the defect most, with chemical potentials, counted from the elements at 0 K, of −6.57 eV for Mg and −0.04 eV for Ag, in equilibrium with solid GaF₃ from the Materials Project, solid MgF₂ from the Materials Project, solid Ag₂MgGaF₇ (structure by analogy) and solid Ag₂F from the Materials Project. Under the conditions that favour it least, it costs 0.98 eV more. Where the energy is below zero, the defect would form until it had moved the Fermi level. These energies put the crystal 28 meV per atom above its competing phases of other formulas, which is within the functional's error, so it is taken as level with them, which narrows the chemical potentials' range or fixes them.", "At a charge of 0 the defect can capture a hole from the valence-band top, which frees 3.81 eV. Its luminescence isn't settled, since its levels aren't, so these numbers are only for information. The atoms then move, by 3.8 amu^½ Å in mass-weighted distance, and give 2.14 eV to phonons, so the emission peaks at 1.66 eV. Of that relaxation, 0.45 eV is the correction for the cell's size, mostly for the ions' polarisation beyond it. The motion and its forces are only those within the cell. By the forces that set off that motion, the phonons' mean energy is 47 meV, and so the Huang–Rhys factor is 46. That makes the band 0.74 eV wide at half its height in the cold, and 0.88 eV at 300 K. The two states' parabolas cross 0.32 eV up, which is the classical barrier to capture without light. Any error in HSE06's gap passes into these energies.", "At a charge of −1 at least one starting structure didn't settle, or rearranged the whole cell, and is left out. At a charge of −1 the extra electrons spread widely from each of the search's usual starting structures that settled in PBEsol, whose conduction band lies too low. So four distorted starting structures were relaxed again at a k-point where that band lies 0.96 eV higher. The lowest structure that kept those electrons localised is the best at that charge back at the usual k-point, but its distortion reaches too far for this cell. A DX centre isn't ruled out.", "These further numbers aren't settled. A state at a charge of −1 isn't counted, since the whole cell rearranged. If it is counted, then by r²SCAN's own states, at +1 and −1, without the trapped one, (+1/−1) lies 0.46 eV below the conduction-band bottom."], "on_the_method": {"known_error": "This sort of defect wasn't checked systematically, but donors' levels deeper than 0.1 eV were 0.4 eV from measured ones on average, and anion vacancies' 0.6 eV; formation energies were 0.5 eV off for Schottky and Frenkel pairs, nearly all in halides, and a like calculation of neutral oxygen vacancies was 0.8 eV off."}}, "run_times": {"this_property": ["Our DFT code, r²SCAN single point, 2 runs (18 atoms): 8 s (48 k-points) and 14 s (196 k-points) on 4 vCPUs (AMD EPYC).", "Our DFT code, HSE06 single point with band energies (18 atoms, 48 k-points, bands at 2 k-points): 78 s on 16 vCPUs (Intel Xeon).", "Our DFT code, r²SCAN single point with band energies (18 atoms, 108 k-points, bands at 4 k-points): 12 s on 4 vCPUs (AMD EPYC).", "Our DFT code, r²SCAN DFPT Γ-point phonons, permittivity and Born charges with their ground state (18 atoms, 75 k-points, further k-points of its own for the field's response): 42 s on 16 vCPUs (AMD EPYC).", "pydefect, finite-size charge corrections, 14 runs: 2 to 4 s each on 4 vCPUs, summing to 33 s.", "Its runs, timed or not, include those on the perfect crystal, and any on an element, but not those behind its hull of competing phases."]}}